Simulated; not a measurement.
{"formula": "Cs3LaNd2Se6", "space_group": "C2/m", "property": "band gap", "method": {"name": "HSE06, without phonons or spin–orbit coupling", "program": "our DFT code", "known_error": "In our tests on six semiconductors with 4f electrons in the core, HSE06's gap was narrower than the measured one, mostly an edge of absorption, by 0.35 eV on average and by up to 0.6."}, "notes": ["HSE06's band edges were sought on its k-mesh, at points where the ground state's bands lie at or near their edges, and where its own levels pointed to a narrower gap. So a place that symmetry doesn't fix is usually taken from those bands, and is only rough.", "Real 4f levels can lie within the gap, and absorb light below it.", "Coordinates of k are in the reciprocal axes of the conventional cell.", "The remaining notes are on the crystal's structure and ground state.", "Nd is calculated as trivalent, with its 4f electrons held in the core, so their moment and levels are left out. Its PAW file is pslibrary's, regenerated with an added f projector that was set by agreement with VASP."], "values": {"band_gap_eV": 2.68, "gap_type": "indirect", "valence_top_at": "Γ", "conduction_bottom_at": "zone-boundary point k = (0, 1, 0)", "least_direct_gap_eV": 2.98, "least_direct_gap_at": "near k = (0.49, 0.34, −0.49)"}, "structure": {"cell": {"a": 7.594, "b": 13.153, "c": 8.71, "beta": 106.9}, "sites": [["Cs", "2a", 0, 0, 0], ["Cs", "4g", 0, 0.334, 0], ["La", "2d", 0, 0.5, 0.5], ["Nd", "4h", 0, 0.1667, 0.5], ["Se", "4i", 0.2267, 0, 0.6924], ["Se", "8j", 0.233, 0.3313, 0.6928]], "relaxed_in": "r²SCAN+rVV10", "starting_structure": "a calculated one from the Alexandria database"}, "ground_state": {"method": "r²SCAN+rVV10", "program": "our DFT code", "energy_above_hull_meV_per_atom": 2, "band_gap_eV": 2.22, "magnetic_order_without_4f_moments": "none"}, "run_times": {"this_property": ["Our DFT code, HSE06 single point with band energies (12 atoms, 3×3×3 k-mesh, bands at 7 k-points): 6.0 min on 16 vCPUs (Intel Xeon)."]}}